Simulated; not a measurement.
{"formula": "ScAsS3", "space_group": "Pnma", "property": "infrared spectrum", "method": {"name": "r²SCAN+rVV10, from the harmonic vibrations at Γ and the Born charges, with the response to a field in r²SCAN", "program": "dft", "known_error": "In our tests of r²SCAN on 200 measured infrared and Raman lines of 41 crystals, half of the frequencies were within 1.6% and nine in ten within 7%, soft ones worst, but no intensity was compared with a measurement."}, "notes": ["By symmetry, the optical modes are 10Ag + 5B1g + 10B2g + 5B3g, seen in Raman spectra alone; 9B1u + 4B2u + 9B3u, seen in infrared spectra alone; and 5Au, seen in neither.", "Only a few kinds of bond are examined in naming a mode's motion, so it may also stretch others.", "The lines are at their harmonic, transverse frequencies. Stability away from Γ wasn't calculated. Intensities are areas, averaged over directions and for a mole of the formula as it's written. A relative one has the largest as 100, and is null where symmetry forbids the line. Brackets give the direction of the field that is absorbed. Only the main shares of the kinetic energy are given."], "caution": "The crystal's structure or ground state is in some doubt; see the notes after the results.", "values": {"infrared_active_lines": 22, "strongest_line_cm-1": 218, "its_intensity_km_per_mol": 601, "total_intensity_km_per_mol": 2667, "highest_polar_longitudinal_frequency_cm-1": 389, "lines": [{"frequency_cm-1": 35, "symmetry": "B1u (∥ c)", "relative_intensity": 0, "raman_active": false, "kinetic_energy": "S 42%, As 40%, Sc 18%"}, {"frequency_cm-1": 42, "symmetry": "Au", "relative_intensity": null, "raman_active": false, "kinetic_energy": "As 43%, S 40%, Sc 17%"}, {"frequency_cm-1": 43, "symmetry": "B3u (∥ a)", "relative_intensity": 0, "raman_active": false, "kinetic_energy": "As 69%, S 30%"}, {"frequency_cm-1": 60, "symmetry": "B1u (∥ c)", "relative_intensity": 7, "raman_active": false, "kinetic_energy": "S 43%, As 32%, Sc 25%"}, {"frequency_cm-1": 70, "symmetry": "B1g", "relative_intensity": null, "raman_active": true, "kinetic_energy": "As 73%, S 24%"}, {"frequency_cm-1": 72, "symmetry": "Ag", "relative_intensity": null, "raman_active": true, "kinetic_energy": "As 63%, S 36%"}, {"frequency_cm-1": 73, "symmetry": "B3g", "relative_intensity": null, "raman_active": true, "kinetic_energy": "As 77%, S 21%"}, {"frequency_cm-1": 76, "symmetry": "B2g", "relative_intensity": null, "raman_active": true, "kinetic_energy": "S 48%, As 36%, Sc 16%"}, {"frequency_cm-1": 82, "symmetry": "B2g", "relative_intensity": null, "raman_active": true, "kinetic_energy": "As 49%, S 34%, Sc 17%"}, {"frequency_cm-1": 89, "symmetry": "Ag", "relative_intensity": null, "raman_active": true, "kinetic_energy": "As 69%, S 27%"}, {"frequency_cm-1": 91, "symmetry": "B3u (∥ a)", "relative_intensity": 4, "raman_active": false, "kinetic_energy": "S 51%, Sc 46%"}, {"frequency_cm-1": 98, "symmetry": "Au", "relative_intensity": null, "raman_active": false, "kinetic_energy": "Sc 35%, As 34%, S 31%"}, {"frequency_cm-1": 103, "symmetry": "Ag", "relative_intensity": null, "raman_active": true, "kinetic_energy": "Sc 51%, S 43%"}, {"frequency_cm-1": 103, "symmetry": "B2u (∥ b)", "relative_intensity": 2, "raman_active": false, "kinetic_energy": "As 44%, Sc 31%, S 25%"}, {"frequency_cm-1": 105, "symmetry": "B2g", "relative_intensity": null, "raman_active": true, "kinetic_energy": "As 55%, S 29%, Sc 17%"}, {"frequency_cm-1": 133, "symmetry": "B1g", "relative_intensity": null, "raman_active": true, "kinetic_energy": "Sc 51%, S 39%"}, {"frequency_cm-1": 133, "symmetry": "B3g", "relative_intensity": null, "raman_active": true, "kinetic_energy": "Sc 53%, S 42%"}, {"frequency_cm-1": 156, "symmetry": "B1u (∥ c)", "relative_intensity": 0, "raman_active": false, "kinetic_energy": "S 39%, As 35%, Sc 26%"}, {"frequency_cm-1": 157, "symmetry": "B3u (∥ a)", "relative_intensity": 0, "raman_active": false, "kinetic_energy": "S 38%, As 36%, Sc 26%"}, {"frequency_cm-1": 204, "symmetry": "Au", "relative_intensity": null, "raman_active": false, "kinetic_energy": "S 86%"}, {"frequency_cm-1": 204, "symmetry": "B2u (∥ b)", "relative_intensity": 43, "raman_active": false, "kinetic_energy": "S 88%"}, {"frequency_cm-1": 207, "symmetry": "Ag", "relative_intensity": null, "raman_active": true, "kinetic_energy": "S 65%, Sc 25%"}, {"frequency_cm-1": 211, "symmetry": "B1g", "relative_intensity": null, "raman_active": true, "kinetic_energy": "S 95%"}, {"frequency_cm-1": 215, "symmetry": "B3g", "relative_intensity": null, "raman_active": true, "kinetic_energy": "S 93%"}, {"frequency_cm-1": 215, "symmetry": "B2g", "relative_intensity": null, "raman_active": true, "kinetic_energy": "S 59%, Sc 37%"}, {"frequency_cm-1": 218, "symmetry": "B2u (∥ b)", "relative_intensity": 100, "raman_active": false, "kinetic_energy": "S 82%, As 16%", "motion": "stretches As–S"}, {"frequency_cm-1": 220, "symmetry": "Au", "relative_intensity": null, "raman_active": false, "kinetic_energy": "S 86%", "motion": "stretches As–S"}, {"frequency_cm-1": 229, "symmetry": "Ag", "relative_intensity": null, "raman_active": true, "kinetic_energy": "S 95%"}, {"frequency_cm-1": 230, "symmetry": "B3u (∥ a)", "relative_intensity": 4, "raman_active": false, "kinetic_energy": "S 97%"}, {"frequency_cm-1": 233, "symmetry": "B3g", "relative_intensity": null, "raman_active": true, "kinetic_energy": "S 83%, As 16%", "motion": "stretches As–S"}, {"frequency_cm-1": 237, "symmetry": "B1g", "relative_intensity": null, "raman_active": true, "kinetic_energy": "S 79%", "motion": "stretches As–S"}, {"frequency_cm-1": 237, "symmetry": "B2g", "relative_intensity": null, "raman_active": true, "kinetic_energy": "S 95%"}, {"frequency_cm-1": 238, "symmetry": "B1u (∥ c)", "relative_intensity": 4, "raman_active": false, "kinetic_energy": "S 87%"}, {"frequency_cm-1": 261, "symmetry": "Au", "relative_intensity": null, "raman_active": false, "kinetic_energy": "S 58%, Sc 42%"}, {"frequency_cm-1": 262, "symmetry": "B3g", "relative_intensity": null, "raman_active": true, "kinetic_energy": "S 61%, Sc 38%"}, {"frequency_cm-1": 263, "symmetry": "B1g", "relative_intensity": null, "raman_active": true, "kinetic_energy": "S 63%, Sc 37%"}, {"frequency_cm-1": 263, "symmetry": "B2u (∥ b)", "relative_intensity": 73, "raman_active": false, "kinetic_energy": "S 60%, Sc 39%"}, {"frequency_cm-1": 267, "symmetry": "B3u (∥ a)", "relative_intensity": 56, "raman_active": false, "kinetic_energy": "S 73%, Sc 21%"}, {"frequency_cm-1": 273, "symmetry": "B2g", "relative_intensity": null, "raman_active": true, "kinetic_energy": "S 62%, Sc 38%"}, {"frequency_cm-1": 275, "symmetry": "B1u (∥ c)", "relative_intensity": 0, "raman_active": false, "kinetic_energy": "S 87%"}, {"frequency_cm-1": 276, "symmetry": "Ag", "relative_intensity": null, "raman_active": true, "kinetic_energy": "S 66%, Sc 34%"}, {"frequency_cm-1": 300, "symmetry": "B3u (∥ a)", "relative_intensity": 54, "raman_active": false, "kinetic_energy": "S 62%, Sc 26%"}, {"frequency_cm-1": 301, "symmetry": "B1u (∥ c)", "relative_intensity": 3, "raman_active": false, "kinetic_energy": "S 66%, Sc 29%"}, {"frequency_cm-1": 302, "symmetry": "B2g", "relative_intensity": null, "raman_active": true, "kinetic_energy": "S 94%"}, {"frequency_cm-1": 309, "symmetry": "Ag", "relative_intensity": null, "raman_active": true, "kinetic_energy": "S 82%", "motion": "stretches As–S"}, {"frequency_cm-1": 310, "symmetry": "B3u (∥ a)", "relative_intensity": 32, "raman_active": false, "kinetic_energy": "S 80%"}, {"frequency_cm-1": 313, "symmetry": "Ag", "relative_intensity": null, "raman_active": true, "kinetic_energy": "S 69%, Sc 27%"}, {"frequency_cm-1": 327, "symmetry": "B1u (∥ c)", "relative_intensity": 20, "raman_active": false, "kinetic_energy": "S 74%, As 24%", "motion": "stretches As–S"}, {"frequency_cm-1": 335, "symmetry": "B2g", "relative_intensity": null, "raman_active": true, "kinetic_energy": "S 74%, As 24%", "motion": "stretches As–S"}, {"frequency_cm-1": 347, "symmetry": "Ag", "relative_intensity": null, "raman_active": true, "kinetic_energy": "S 69%, As 20%", "motion": "stretches As–S"}, {"frequency_cm-1": 352, "symmetry": "B2g", "relative_intensity": null, "raman_active": true, "kinetic_energy": "S 66%, As 28%", "motion": "stretches As–S"}, {"frequency_cm-1": 354, "symmetry": "B3u (∥ a)", "relative_intensity": 1, "raman_active": false, "kinetic_energy": "S 69%, As 25%", "motion": "stretches As–S"}, {"frequency_cm-1": 355, "symmetry": "B1u (∥ c)", "relative_intensity": 23, "raman_active": false, "kinetic_energy": "S 57%, Sc 32%"}, {"frequency_cm-1": 361, "symmetry": "B1u (∥ c)", "relative_intensity": 17, "raman_active": false, "kinetic_energy": "S 60%, Sc 26%"}, {"frequency_cm-1": 363, "symmetry": "Ag", "relative_intensity": null, "raman_active": true, "kinetic_energy": "S 49%, Sc 34%, As 17%"}, {"frequency_cm-1": 371, "symmetry": "B2g", "relative_intensity": null, "raman_active": true, "kinetic_energy": "Sc 58%, S 40%"}, {"frequency_cm-1": 388, "symmetry": "B3u (∥ a)", "relative_intensity": 0, "raman_active": false, "kinetic_energy": "S 55%, Sc 35%"}]}, "structure": {"cell": {"a": 9.532, "b": 3.614, "c": 12.889}, "sites": [["Sc", "4c", 0.1503, 0.25, 0.0364], ["As", "4c", 0.0607, 0.25, 0.639], ["S", "4c", 0.1624, 0.25, 0.478], ["S", "4c", 0.304, 0.25, 0.2062], ["S", "4c", 0.4926, 0.25, 0.6183]], "relaxed_in": "r²SCAN+rVV10", "starting_structure": "a calculated one from the Alexandria database"}, "ground_state": {"method": "r²SCAN+rVV10", "program": "dft", "energy_above_hull_meV_per_atom": 48, "magnetic_order": "none"}, "notes_on_the_results": {"notes": ["The Born charges, as means over directions and each element's atoms, are 3.51 for Sc, 2.77 for As and −2.09 for S. A line's dipole needn't follow from the mean Born charges, since their principal values run from 1.57 to 4.78 for Sc, from 1.30 to 4.08 for As and from −3.34 to −0.74 for S.", "The remaining notes are on the crystal's structure and ground state.", "At its size, the gap in r²SCAN+rVV10 is typically 20 to 40% too narrow, by our tests, and can be under half the real one."]}, "run_times": {"this_property": ["r²SCAN+rVV10 finite-difference Γ-point phonons with their ground state (20 atoms, 60 k-points): 3.0 min on 16 vCPUs (AMD EPYC).", "r²SCAN DFPT permittivity and Born charges with their ground state (20 atoms, 60 k-points, further k-points of its own for the field's response): 1.7 min on 16 vCPUs (AMD EPYC).", "Together these used 75 vCPU-minutes."]}}